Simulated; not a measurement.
{"formula": "BaSr2CaIn4", "space_group": "R-3m", "property": "relaxed structure and formation energy", "method": {"name": "r²SCAN", "program": "dft", "known_error": "On alloys and other crystals with few anions or none in our tests, it missed measured formation enthalpies by 0.05 eV per atom and volumes by 1.5% on average. Its competing phases and elements may have used any of our builds. Put on one zero, their energies agreed within 0.13 meV per atom in nine of ten, but about one magnetic run in fifty ended in another state."}, "notes": ["A learned potential took the relaxation's first steps, and DFT finished it. No distortion of lower symmetry was looked for, except any that an order of spins or orbitals brings, so the crystal may be unstable against one.", "The hull is built from a list of measured and predicted phases of these elements, in the same method. Most of those were relaxed by a learned potential and then loosely by DFT, which in a few left the potential's cell as it was.", "The states at the Fermi level are averaged over about 0.1 eV.", "A label such as In1 counts that element's sites, in the structure's order.", "The formation energy is relative to bcc Ba, fcc Sr (ferromagnetic in r²SCAN, unlike the real metal; the moments lower that metal by about 8 meV per Sr atom), fcc Ca and tetragonal In.", "Our list of phases has no other structure of this formula, so none was compared."], "structure": {"cell": {"a": 5.734, "c": 28.248}, "sites": [["Ba", "3a", 0, 0, 0], ["Sr", "6c", 0, 0, 0.249], ["Ca", "3b", 0, 0, 0.5], ["In", "6c", 0, 0, 0.127], ["In", "6c", 0, 0, 0.3812]], "relaxed_in": "r²SCAN", "before_relaxation": {"source": "a calculated one from the Alexandria database", "space_group": "R-3m", "cell": {"a": 5.755, "c": 28.39}, "sites": [["Ba", "3a", 0, 0, 0], ["Sr", "6c", 0, 0, 0.2487], ["Ca", "3b", 0, 0, 0.5], ["In", "6c", 0, 0, 0.127], ["In", "6c", 0, 0, 0.3815]]}}, "values": {"formation_energy_eV_per_atom": -0.518, "energy_above_hull_meV_per_atom": 55, "cohesive_energy_eV_per_atom": 2.68, "band_gap_eV": 0.0, "states_at_fermi_level_per_eV_per_atom": 0.5, "unenhanced_sommerfeld_coefficient_mJ_per_K2_per_mol_of_atoms": 1.19, "density_g_per_cm3": 5.03, "volume_Å3_per_atom": 33.52, "magnetic_order": "none", "dimensions_of_bonding": 3, "is_polar": false, "nearest_neighbours_Å": {"Ca–In": 3.36, "Sr–In": 3.44, "Ba–In": 3.58}, "neighbours": {"Ba": "8 In (6 at 3.58 and 2 at 3.59 Å) and 6 Sr at 4.08 Å", "Sr": "8 In at 3.44 to 3.74 Å, 3 Ca at 4.05 Å and 3 Ba at 4.08 Å", "Ca": "8 In (2 at 3.36 and 6 at 3.49 Å) and 6 Sr at 4.05 Å", "In1": "4 Sr (1 at 3.44 and 3 at 3.52 Å), 3 Ca at 3.49 Å and 1 Ba at 3.59 Å", "In2": "1 Ca at 3.36 Å, 4 Sr (3 at 3.47 and 1 at 3.74 Å) and 3 Ba at 3.58 Å"}, "shortest_distances_of_other_pairs_Å": {"In–In": 4.0}, "lowest_mixture_of_other_formulas": [{"formula": "SrIn", "space_group": "Fdd2", "share_of_atoms": 0.5, "formation_energy_eV_per_atom": -0.564, "structure_is_from": "the Materials Project"}, {"formula": "BaIn", "space_group": "Cmcm", "share_of_atoms": 0.25, "formation_energy_eV_per_atom": -0.579, "structure_is_from": "the Materials Project"}, {"formula": "CaIn", "space_group": "I4/mmm", "share_of_atoms": 0.25, "formation_energy_eV_per_atom": -0.586, "structure_is_from": "the Materials Project"}], "energy_above_that_mixture_meV_per_atom": 55}, "notes_on_the_results": {"notes": ["No moments survive from a start with parallel spins."]}, "run_times": {"relaxation_and_ground_state": ["The learned potential PET-MAD, first guess at the structure, which DFT may not use (8 atoms): 14 s on 4 vCPUs (AMD EPYC).", "r²SCAN single point, 4 runs (8 atoms): from 8 s (108 k-points, light settings) to 17 s (392 k-points) on 4 vCPUs (AMD EPYC), summing to 51 s.", "r²SCAN relaxation (8 atoms, 196 k-points, 4 steps): 10 s on 16 vCPUs (AMD EPYC).", "r²SCAN single point with band energies (8 atoms, 196 k-points, bands at 98 k-points): 11 s on 16 vCPUs (AMD EPYC).", "Together these used 9.9 vCPU-minutes."]}}